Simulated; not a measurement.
{"formula": "Rb2Ca2Si3O9", "space_group": "Pc", "property": "refractive index and optical absorption", "method": {"name": "r²SCAN by independent particles, moved to HSE06's gap, without excitons, local fields, phonons or spin–orbit coupling", "program": "dft", "known_error": "In our tests on 54 crystals with direct gaps over 1.2 eV, it missed the refractive index measured below the gap by 3% on average, while Abbe numbers were about a quarter too high, and absorption near the edge was often only half the measured."}, "notes": ["The remaining notes are on the crystal's structure and ground state.", "The gap in r²SCAN is typically 20 to 30% too narrow, by our tests."], "structure": {"cell": {"a": 6.605, "b": 7.408, "c": 12.115, "beta": 119.18}, "sites": [["Rb", "2a", 0, 0.0904, 0], ["Rb", "2a", 0.3882, 0.1597, 0.374], ["Ca", "2a", 0.4342, 0.3338, 0.6873], ["Ca", "2a", 0.9028, 0.4349, 0.4184], ["Si", "2a", 0.4357, 0.3625, 0.9572], ["Si", "2a", 0.6758, 0.0848, 0.1804], ["Si", "2a", 0.9907, 0.2433, 0.7246], ["O", "2a", 0.0368, 0.3232, 0.6161], ["O", "2a", 0.2493, 0.2144, 0.8533], ["O", "2a", 0.3017, 0.4933, 0.0067], ["O", "2a", 0.4525, 0.042, 0.6368], ["O", "2a", 0.5515, 0.4653, 0.8849], ["O", "2a", 0.6315, 0.2338, 0.0686], ["O", "2a", 0.7667, 0.1794, 0.3153], ["O", "2a", 0.8277, 0.3532, 0.7642], ["O", "2a", 0.896, 0.0334, 0.6861]], "relaxed_in": "r²SCAN", "starting_structure": "a calculated one from the Materials Project"}, "values": {"refractive_index_at_long_wavelengths": 1.57, "electronic_permittivity": 2.47, "refractive_index_at_589_nm": 1.58, "birefringence_at_long_wavelengths": 0.005, "birefringence_at_589_nm": 0.005, "abbe_number": 65, "onset_of_direct_absorption_at_1_per_μm_eV": 6.48, "onset_above_band_gap_eV": 0.68, "onset_of_direct_absorption_at_10_per_μm_eV": 7.56, "direct_absorption_at_589_nm_per_μm": 0, "efficiency_of_an_ideal_solar_cell_0.5_μm_thick_by_direct_absorption_percent": 0.0}, "ground_state": {"method": "r²SCAN", "program": "dft", "energy_above_hull_meV_per_atom": 0, "magnetic_order": "none"}, "notes_on_the_results": {"notes": ["Every transition is moved up by 1.03 eV, which makes the least direct gap 5.81 eV, as in HSE06. That is also its band gap, to within 0.02 eV.", "The transition across r²SCAN's least direct gap, at Γ, is weak: its Kane energy 2|p|²/m is 0.07 eV, as a mean over polarisations. That is summed over the 2 transitions within about 0.03 eV of the lowest. The first transition at that point whose mean Kane energy is 1 eV or more lies 1.51 eV higher.", "Direct absorption that is under 1 per μm, but can still matter in a thick piece, begins at the least direct gap of 5.81 eV.", "Some polarisation reaches 1 per μm at 6.42 eV, and at 6.80 eV all of them do, a spread of 0.37 eV. The first polarisation lies at 47° from a and the last at 20° from c, 88° apart.", "Up to 13 eV, the mean ε₂, smoothed, has a peak of 2.4 at 10.8 eV.", "The onsets share the error of HSE06's gap. In our tests on crystals other than halides to which it gave 4 to 6 eV, HSE06 missed 14 measured band gaps by 0.4 eV on average, nearly always too narrow, and 28 edges of absorption by as much, either way."]}, "run_times": {"this_property": ["HSE06 single point with band energies (32 atoms, 12 k-points, bands at 7 k-points): 83 s on 16 vCPUs (AMD EPYC).", "r²SCAN single point with independent-particle optics, 2 runs (32 atoms, 36 k-points): 28 s (1 k-point for the optics, 85 empty bands) and 5.3 min (126 empty bands) on 16 vCPUs (AMD EPYC).", "Together these used 1.9 vCPU-hours."]}}